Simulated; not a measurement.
{"series": "Capture at the levels of N_O–v_O in monoclinic HfO₂", "what_changes": "the charge", "about": "These values are gathered from the members' own records, and the series may have further members that aren't given here. A pair of members is compared in the methods that have both. The methods disagree on it if two put it in opposite orders, each by more than any stated margin, and it's otherwise too close to tell if one is within that margin. Signs are counted likewise. A percentage is null where the mean size is within the margin. Agreement between methods doesn't show that they're right.", "quantities": [{"quantity": "the level above the valence band, in eV", "methods_and_checks": ["DFT, in supercells of 120 to 224 sites, with the screened hybrid HSE06, r²SCAN with 1/ε∞ of exact exchange (DD-r²SCAN), the middle-range hybrid HISS and plain r²SCAN. Each has its own band edges and its own curves, along the line between the two charges' minima. A small v is a vacancy. HSE06's levels passed their lab check, missing 55 measured ones, mostly in Si, Ge and GaN, by 0.13 eV on average (10% of the gap), while HISS's and r²SCAN's failed it. HSE06's differences within a host missed by 0.14 eV, nearly their own mean size, its only three in oxides were about 0.4 eV too shallow, and no gate oxide or silicon nitride was checked."], "members": [{"member": "(+1/0)", "note": "It lies on site 1 of O's 2 kinds (4 Hf at a mean 2.20 Å in the crystal) and site 2 of O's 2 kinds (3 Hf at a mean 2.08 Å in the crystal).", "HSE06": 4.06, "DD-r²SCAN": 4.48, "HISS": 4.68, "r²SCAN": 3.25}, {"member": "(-1/-2)", "note": "It lies on site 1 of O's 2 kinds (4 Hf at a mean 2.20 Å in the crystal) and site 1 of O's 2 kinds (4 Hf at a mean 2.20 Å in the crystal). Its own record has further notes. It's outside the gap in r²SCAN.", "HSE06": 5.65, "DD-r²SCAN": 6.14, "HISS": 6.39, "r²SCAN": 4.77}], "agreement": {"margin": 0.03, "all methods": {"on_each_member's_sign": {"disagree": 0}, "on_each_pair's_order": {"disagree": 0}}, "DD-r²SCAN against HSE06": {"on_each_member's_sign": {"disagree": 0}, "on_each_pair's_order": {"disagree": 0}, "mean_difference": 0.455, "mean_absolute_difference_as_percent_of_the_mean_size": 9.4, "mean_absolute_difference_in_changes_between_members_as_percent_of_their_mean_size": 4.4}, "HISS against HSE06": {"on_each_member's_sign": {"disagree": 0}, "on_each_pair's_order": {"disagree": 0}, "mean_difference": 0.68, "mean_absolute_difference_as_percent_of_the_mean_size": 14.0, "mean_absolute_difference_in_changes_between_members_as_percent_of_their_mean_size": 7.5}, "r²SCAN against HSE06": {"on_each_member's_sign": {"disagree": 0}, "on_each_pair's_order": {"disagree": 0}, "mean_difference": -0.845, "mean_absolute_difference_as_percent_of_the_mean_size": 17.4, "mean_absolute_difference_in_changes_between_members_as_percent_of_their_mean_size": 4.4}}}, {"quantity": "the mean of the two charges' relaxation energies, in eV", "methods_and_checks": ["DFT, in supercells of 120 to 224 sites, with the screened hybrid HSE06, r²SCAN with 1/ε∞ of exact exchange (DD-r²SCAN), the middle-range hybrid HISS and plain r²SCAN. Each has its own band edges and its own curves, along the line between the two charges' minima. A small v is a vacancy. These missed their lab check: 20 in HSE06, mostly in GaN, were too large by 0.17 eV on average (53% of their mean), as an offset and not a factor, though changes within a host were good to 28%."], "members": [{"member": "(+1/0)", "note": "It lies on site 1 of O's 2 kinds (4 Hf at a mean 2.20 Å in the crystal) and site 2 of O's 2 kinds (3 Hf at a mean 2.08 Å in the crystal).", "HSE06": 1.17, "DD-r²SCAN": 1.21, "HISS": 1.26, "r²SCAN": 1.11}, {"member": "(-1/-2)", "note": "It lies on site 1 of O's 2 kinds (4 Hf at a mean 2.20 Å in the crystal) and site 1 of O's 2 kinds (4 Hf at a mean 2.20 Å in the crystal). Its own record has further notes. HSE06's, DD-r²SCAN's, HISS's and r²SCAN's rest on an extended curve.", "HSE06": 0.72, "DD-r²SCAN": 0.78, "HISS": 0.8, "r²SCAN": 0.63}], "agreement": {"margin": 0.03, "all methods": {"on_each_member's_sign": {"disagree": 0}, "on_each_pair's_order": {"disagree": 0}}, "DD-r²SCAN against HSE06": {"on_each_member's_sign": {"disagree": 0}, "on_each_pair's_order": {"disagree": 0}, "mean_difference": 0.05, "mean_absolute_difference_as_percent_of_the_mean_size": 5.3, "mean_absolute_difference_in_changes_between_members_as_percent_of_their_mean_size": 4.4}, "HISS against HSE06": {"on_each_member's_sign": {"disagree": 0}, "on_each_pair's_order": {"disagree": 0}, "mean_difference": 0.085, "mean_absolute_difference_as_percent_of_the_mean_size": 9.0, "mean_absolute_difference_in_changes_between_members_as_percent_of_their_mean_size": 2.2}, "r²SCAN against HSE06": {"on_each_member's_sign": {"disagree": 0}, "on_each_pair's_order": {"disagree": 0}, "mean_difference": -0.075, "mean_absolute_difference_as_percent_of_the_mean_size": 7.9, "mean_absolute_difference_in_changes_between_members_as_percent_of_their_mean_size": 6.7}}}, {"quantity": "the classical barrier to capturing an electron, in eV, where the level is in the gap and the curves give one under 2.5", "methods_and_checks": ["DFT, in supercells of 120 to 224 sites, with the screened hybrid HSE06, r²SCAN with 1/ε∞ of exact exchange (DD-r²SCAN), the middle-range hybrid HISS and plain r²SCAN. Each has its own band edges and its own curves, along the line between the two charges' minima. A small v is a vacancy. These missed their lab check: half of 16 in HSE06 were 0.12 to 2.3 eV where the measured activation energy is under 0.09, so a high one doesn't show that the real capture is slow."], "members": [{"member": "(+1/0)", "note": "It lies on site 1 of O's 2 kinds (4 Hf at a mean 2.20 Å in the crystal) and site 2 of O's 2 kinds (3 Hf at a mean 2.08 Å in the crystal). r²SCAN's rests on an extended curve.", "HSE06": 0.07, "r²SCAN": 0.02}, {"member": "(-1/-2)", "note": "It lies on site 1 of O's 2 kinds (4 Hf at a mean 2.20 Å in the crystal) and site 1 of O's 2 kinds (4 Hf at a mean 2.20 Å in the crystal). Its own record has further notes. DD-r²SCAN's rests on an extended curve.", "DD-r²SCAN": 0.03}]}]}